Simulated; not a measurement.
{"formula": "SrMgO2", "space_group": "Pnma", "property": "surface energy and band edges", "of": {"face": "(0 0 1)", "termination": "O, with SrMg at 1.02 Å beneath it as cut"}, "method": {"name": "r²SCAN on a slab, with HSE06 for the band edges that are marked so", "program": "dft", "known_error": "In our tests on ten faces, ionisation energies were on average 0.4 eV off in HSE06 and 0.8 in r²SCAN, and up to 1.1 and 1.7 too low (MgO), and seven faces' affinities 0.3 and 0.4 eV off on average, and up to 0.9 and 1.2; the surface energy is untested."}, "notes": ["The band edges are the crystal's own, and leave out the face's states in the gap.", "The cut breaks 20.5 Sr–O (2.61 Å) bonds per nm², for the two new faces together.", "The slab is bare and stoichiometric. A learned potential (PET-OMat) chose its cut and starting positions, from which r²SCAN relaxed it, with its middle held. A reconstruction may have been missed.", "The remaining notes are on the crystal's structure and ground state.", "The gap in r²SCAN is typically 20 to 30% too narrow, by our tests."], "caution": "The crystal's structure or ground state is in some doubt; see the notes after the results.", "values": {"surface_energy_J_per_m2": 1.25, "ionisation_energy_eV": 6.17, "electron_affinity_eV": 1.79, "ionisation_energy_hse06_eV": 6.89, "electron_affinity_hse06_eV": 1.64, "gap_at_face_eV": 3.39, "filled_surface_states_above_valence_top_eV": 0.53, "empty_surface_states_below_conduction_bottom_eV": 0.46, "tensile_surface_stress_averaged_over_directions_N_per_m": -1.6, "outer_atoms_move_out_from_slab_middle_A": {"O": -0.27}}, "structure": {"cell": {"a": 5.828, "b": 3.35, "c": 11.313}, "sites": [["Sr", "4c", 0.1723, 0.25, 0.1309], ["Mg", "4c", 0.3152, 0.25, 0.8685], ["O", "4c", 0.0712, 0.25, 0.7435], ["O", "4c", 0.25, 0.25, 0.4585]], "relaxed_in": "r²SCAN", "starting_structure": "a calculated one from the Open Quantum Materials Database", "slab": {"atoms": 32, "thickness_A": 22.6, "surface_cell": {"a": 3.35, "b": 5.83, "gamma": 90.0}}}, "ground_state": {"method": "r²SCAN", "program": "dft", "energy_above_hull_meV_per_atom": 104, "magnetic_order": "none"}, "notes_on_the_results": {"notes": ["The remaining notes are on the crystal's structure and ground state.", "Started from a learned potential's guess instead, DFT relaxes the crystal into another form, with space group Pnma and 13.22 Å³ per atom, which is 17 meV per atom lower, and which the energy above the hull doesn't count."]}, "run_times": {"this_property": ["The learned potential PET-OMat, first guess at the structure, which DFT may not use (16 atoms): 10 s on 4 vCPUs (AMD EPYC).", "The learned potential PET-OMat, screening and relaxations of candidate slabs, 3 runs (at most 128 atoms): from 33 s (1 face) to 8.6 min (13 faces) on 16 vCPUs (AMD EPYC), summing to 11 min.", "r²SCAN relaxation in a fixed cell, 2 runs (32 atoms, 10 k-points, cell with vacuum): 24 s (6 steps) and 25 s (5 steps) on 16 vCPUs.", "r²SCAN single point, 4 runs: from 5 s (16 atoms, 60 k-points) to 93 s (32 atoms, 12 k-points, cell with vacuum) on 4 vCPUs, summing to 2.3 min.", "r²SCAN relaxation in a fixed cell, 4 runs (cell with vacuum): from 8 s (16 atoms, 15 k-points, 5 steps) to 31 s (48 atoms, 10 k-points, 6 steps) on 16 vCPUs (AMD EPYC), summing to 73 s.", "r²SCAN single point, 3 runs (cell with vacuum): from 12 s (32 atoms, 24 k-points) to 21 s (48 atoms, 12 k-points) on 16 vCPUs (AMD EPYC), summing to 52 s.", "r²SCAN single point, 5 runs: from 9 s (16 atoms, 12 k-points, cell with vacuum) to 34 s (32 atoms, 8 k-points, cell with vacuum) on 4 vCPUs (AMD EPYC), summing to 92 s.", "r²SCAN single point with band energies, 3 runs (cell with vacuum): from 25 s (32 atoms, 24 k-points, bands at 37 k-points) to 61 s (48 atoms, 12 k-points, bands at 23 k-points) on 16 vCPUs (AMD EPYC), summing to 2.1 min.", "r²SCAN single point with band energies (16 atoms, 30 k-points, bands at 1 k-point): 8 s on 4 vCPUs (AMD EPYC).", "HSE06 single point, 4 runs: from 11 s (16 atoms, 30 k-points) to 53 s (32 atoms, 8 k-points, cell with vacuum) on 16 vCPUs (AMD EPYC), summing to 1.9 min.", "Together these used 4.9 vCPU-hours.", "These runs were for 3 cuts of its faces together."]}}